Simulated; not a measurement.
{"subject": "Diffusion of one Na adatom on monolayer 1T-PtSe₂", "series": ["Adatoms on monolayer 1T-PtSe₂, in which the adatom changes", "Na adatoms on free-standing monolayers, in which the monolayer changes"], "substrate": "The cell has Pt₁₆Se₃₂ and one adatom, in 14.74 × 14.74 Å at 60°, and is 18.2 Å high. The sheet is free-standing, with no atom held, and its unstrained r²SCAN+rVV10 lattice constant is 3.684 Å. The clean slab was relaxed in each semilocal method, also from one random shake, which found nothing lower by over 0.02 eV.", "method": {"r²SCAN+rVV10": "Plane-wave PAW in the DFT code, with a cutoff of 570 eV (the middle of a smooth one), 2 × 2 k-points centred on Γ, Gaussian smearing of 0.01 eV extrapolated to zero, and a dipole correction. Spin is collinear, with a free moment. Each site and saddle is converged to 0.03 eV/Å on DFT's own forces, and each saddle's DFT curvature along its path is negative or nearly zero, unless a doubt says otherwise. Forces had an SCF tolerance of 1e-6 eV an atom, which is looser than the default. Each energy had the default, and the program's search for lower electronic states.", "rev-vdW-DF2": "Converged in the same way at its own lattice constant (+0.9%), with a cutoff of 420 eV. Its points began at r²SCAN+rVV10's, and it had no search of its own for other sites or paths.", "PBEsol": "Converged in the same way at its own lattice constant (+0.4%), with a cutoff of 420 eV. Its points began at r²SCAN+rVV10's, and it had no search of its own for other sites or paths.", "HSE06+D3(BJ)": "Single points on r²SCAN+rVV10's structures, at 420 eV, with the search for lower electronic states. D3 has its published weights, under which its coefficients can jump along a path, so the barriers are HSE06's without it. Only each route's highest saddle was repeated.", "search": "The learned potential PET-MAD-S v1.6.0 and then PET-OMAD-S v1.0.0, corrected to this case's 24 r²SCAN+rVV10 points, proposed the structures. From 8 unlike places it found 2 sites and traced 1 path between sites. Exchange with the surface's atoms isn't covered. Every energy here is DFT's, but which sites a saddle joins, and the stability of each point in other directions, rest on that corrected potential.", "left_out": "The energies have no zero-point or thermal part, and no spin–orbit coupling. The cell is neutral, and the surface has no defects but those named."}, "known_errors": ["Against 87 measured barriers on flat faces, mostly of metals, r²SCAN+rVV10's median error is 26% (0.08 eV), more often too high than too low, which misses our mark of 20%. Between cases that share an adatom or a substrate and differ by over 0.1 eV, it has the right order in 169 of 186 pairs, with a mean error of 47% of the mean difference. The measurements have errors too, and those of different laboratories sometimes differ severalfold. Only 9 of them aren't on metals (Ge(001), Si(001), TiO2(110), graphene), and there the median error is 31% (0.09 eV), or 26% in PBEsol.", "Against 26 measured adsorption energies of metal atoms, nearly all on metals, r²SCAN+rVV10's median error is 26% (0.53 eV; always guessing the measured median gives 15%), and it binds too strongly in 21. That misses our mark of 10%.", "A harder search from other starts, begun on another potential, was made for 10 random cases of this sort. It changed 1 of 8 barriers by over 0.03 eV (+0.03 eV), and 1 more had a value in only one of the searches. Rearranged structures are only met by chance, and it met one over 0.1 eV below the usual search's lowest in none of those cases. In one its lowest site was 0.4 eV (15%) higher.", "In 5 random cases on sheets, a wider cell changed barriers by a mean of 0.01 eV (2% of their mean size) and at most 0.02 eV, and adsorption energies by a mean of 0.03 eV (1% of their mean size) and at most 0.08 eV. In 1 case the larger cell gave no barrier."], "meanings": "An adsorption energy is from the clean slab and the free atom, and is negative where the atom binds. A barrier for hopping is the highest saddle on the lowest route that was found from the adatom's lowest site to a copy of it, less that site's energy. A structure counts as rearranged, and not as a site, if an atom of the slab has left its place, or if the adatom lies over 2 Å below where it would touch the slab from above (by covalent radii).", "doubts": ["Some of these results are doubtful; see the notes after them."], "energies_eV": {"barrier for hopping, in the easiest direction": {"r²SCAN+rVV10": 0.112, "rev-vdW-DF2": 0.093, "PBEsol": 0.098, "HSE06": 0.098}, "adsorption energy": {"r²SCAN+rVV10": -1.778, "rev-vdW-DF2": -1.635, "PBEsol": -1.658, "HSE06+D3(BJ)": -1.721}}, "agreement_between_methods": ["The barrier for hopping spans 0.019 eV among these 4 methods, or 19% of their mean size.", "The adsorption energy spans 0.143 eV among these 4 methods, or 8% of their mean size.", "They agree on the sign of each energy that more than one of them gives."], "rates_per_second": {"about": "At 25, 100, 250 and 400 °C, for crossing one copy of that saddle from the site that its barrier counts from, by transition-state theory with no tunnelling or recrossing. Every method takes r²SCAN+rVV10's prefactors, which treat the adatom alone, on a held slab, as a quantum harmonic oscillator. The prefactors haven't been checked against measurements, and an error of 0.1 eV in a barrier changes a rate 49-fold at 25 °C and 5.6-fold at 400 °C.", "hopping, in the easiest direction": {"prefactor": "2.5e12, 2.5e12, 2.5e12, 2.5e12 (from vibrations of 3.2, 3.2 and 4.9 THz at the site, and 4.0 and 5.0 THz across the saddle)", "note": "The barrier is under 3 kT from 100 °C in rev-vdW-DF2, and from 250 °C in r²SCAN+rVV10, PBEsol and HSE06. The motion is then no longer by separate hops, and the rate is only a scale.", "r²SCAN+rVV10": "3.2e10, 7.7e10, 2.1e11, 3.6e11", "rev-vdW-DF2": "6.8e10, 1.4e11, 3.2e11, 5.1e11", "PBEsol": "5.6e10, 1.2e11, 2.9e11, 4.6e11", "HSE06": "5.6e10, 1.2e11, 2.9e11, 4.6e11", "fastest_over_slowest": "2.1, 1.8, 1.5, 1.4"}}, "routes_in_r²SCAN+rVV10": {"barrier for hopping, in the easiest direction": "Routes of this height span the whole plane. On the corrected potential one of them has 2 moves, of 2.1 and 2.1 Å, and advances by (-1.8, 3.2) Å."}, "sites_and_saddles_in_r²SCAN+rVV10": {"lowest site": {"place": "the site above Pt", "nearest_neighbours_A": "3 Se at 2.89, 1 Pt at 3.31", "height_over_the_clean_slab's_outermost_atom_A": 1.97, "most_displaced_atom_of_the_slab": "Pt, by 0.02 Å", "adatom's_Bader_charge_e": 0.88, "adatom's_Hirshfeld_moment_muB": 0.01, "cell's_moment_muB": 0.5, "atoms_around_the_adatom_A": "Na 0.00 0.00 0.00; Se -1.84 1.06 -1.96; Se 0.00 -2.12 -1.96; Se 1.84 1.06 -1.96; Pt 0.00 0.00 -3.31; Se -3.68 -2.13 -1.96; Se 0.00 4.25 -1.96; Se 3.68 -2.13 -1.96"}, "saddle of the hop": {"energy_over_the_lowest_site_eV": 0.112, "place": "1.0 Å from the site above a chalcogen of the lower plane", "nearest_neighbours_A": "2 Se at 2.81", "height_over_the_clean_slab's_outermost_atom_A": 2.11, "most_displaced_atom_of_the_slab": "Se, by 0.04 Å", "adatom's_Bader_charge_e": 0.88, "adatom's_Hirshfeld_moment_muB": 0.01, "cell's_moment_muB": 0.48, "adatom's_rough_share_of_the_motion_along_the_path": 0.97, "atoms_around_the_adatom_A": "Na 0.00 0.00 0.00; Se -0.89 1.62 -2.12; Se 0.96 -1.58 -2.12; Pt 0.97 0.56 -3.45; Se -2.69 -1.55 -2.09; Se 2.79 1.61 -2.09"}, "other site 1": {"energy_over_the_lowest_site_eV": 0.029, "place": "the site above a chalcogen of the lower plane", "nearest_neighbours_A": "3 Se at 2.90", "height_over_the_clean_slab's_outermost_atom_A": 2.0, "most_displaced_atom_of_the_slab": "Se, by 0.02 Å", "adatom's_Bader_charge_e": 0.88, "adatom's_Hirshfeld_moment_muB": 0.01, "cell's_moment_muB": 0.5, "atoms_around_the_adatom_A": "Na 0.00 0.00 0.00; Se -1.84 -1.06 -1.98; Se 0.00 2.12 -1.98; Se 1.84 -1.06 -1.98; Pt -1.84 1.06 -3.32; Pt 0.00 -2.13 -3.32; Pt 1.84 1.06 -3.32"}}, "clean_surface": {"band_edges_on_a_Γ_centred_3x3_mesh_from_the_vacuum_eV": {"r²SCAN+rVV10": [-5.95, -4.36], "HSE06+D3(BJ)": [-6.08, -4.12]}, "the_same_at_the_k_points_of_the_adatom's_runs,_which_can_miss_the_edges": {"r²SCAN+rVV10": [-5.95, -4.35], "HSE06+D3(BJ)": [-6.08, -4.12]}}, "free_atom": {"moment_muB": {"r²SCAN+rVV10": 1.0, "rev-vdW-DF2": 1.0, "PBEsol": 1.0, "HSE06+D3(BJ)": 1.0}}, "notes_on_the_results": {"doubts": ["In r²SCAN+rVV10 the lowest site, saddle of the hop and other site 1 have partly filled or nearly touching levels, so the energy and moment there may depend on the cell and the k-mesh, and no polaron was sought.", "For the saddle of the hop, the program warned in HSE06+D3(BJ) of changed filling.", "For the lowest site and saddle of the hop, the program warned in HSE06+D3(BJ) of excitonic instability.", "In HSE06+D3(BJ) the lowest site and saddle of the hop have partly filled or nearly touching levels, so the energy and moment there may depend on the cell and the k-mesh, and no polaron was sought."]}, "run_times": ["r²SCAN+rVV10 scan of a sheet's lattice constant in the DFT code (3 atoms): 21 s on 8 vCPUs (AMD EPYC).", "r²SCAN+rVV10 relaxation of a clean slab (48 atoms): 189 s on 16 vCPUs (AMD EPYC).", "search for sites and paths on the learned potential PET-MAD-S v1.6.0 (49 atoms): 44 s on 8 vCPUs (Intel Xeon).", "r²SCAN+rVV10 single points that steer the search in the DFT code, 5 runs (49 atoms): 14 to 25 s each on one H100.", "search for sites and paths on the learned potential PET-OMAD-S v1.0.0, corrected to the DFT points so far, 3 runs (49 atoms): 60 to 126 s each on 8 vCPUs (AMD EPYC).", "r²SCAN+rVV10 points that settle a minimum, and its search for lower states, in the DFT code, 2 runs (49 atoms): 38 to 49 s each on one H100.", "r²SCAN+rVV10 points that settle a saddle, and its search for lower states, in the DFT code (49 atoms): 93 s on one H100.", "r²SCAN+rVV10 single point of a clean slab, with the search for lower states, in the DFT code (48 atoms): 529 s on 16 vCPUs (Intel Xeon).", "r²SCAN+rVV10 states of a free atom in the DFT code (1 atoms): 80 s on 8 vCPUs (Intel Xeon).", "r²SCAN+rVV10 single point of a clean slab, for its band edges, in the DFT code (48 atoms): 19 s on 32 vCPUs (Intel Xeon).", "r²SCAN+rVV10 single points for the adatom's vibrations in the DFT code, 2 runs (49 atoms): 30 to 34 s each on one H100.", "rev-vdW-DF2 scan of a sheet's lattice constant in the DFT code (3 atoms): 20 s on 8 vCPUs (AMD EPYC).", "rev-vdW-DF2 relaxation of a clean slab, 2 runs (48 atoms): 35 to 145 s each on 16 vCPUs (Intel Xeon, Intel Xeon Platinum 8488C).", "rev-vdW-DF2 single point of a clean slab, with the search for lower states, in the DFT code (48 atoms): 95 s on 16 vCPUs (Intel Xeon).", "rev-vdW-DF2 states of a free atom in the DFT code (1 atoms): 87 s on 8 vCPUs (Intel Xeon).", "rev-vdW-DF2 points that settle a minimum, and its search for lower states, in the DFT code, 2 runs (49 atoms): 30 to 32 s each on one H100.", "rev-vdW-DF2 points that settle a saddle, and its search for lower states, in the DFT code (49 atoms): 35 s on one H100.", "PBEsol scan of a sheet's lattice constant in the DFT code (3 atoms): 13 s on 8 vCPUs (AMD EPYC).", "PBEsol relaxation of a clean slab, 2 runs (48 atoms): 21 to 378 s each on 16 vCPUs (AMD EPYC, Intel Xeon).", "PBEsol single point of a clean slab, with the search for lower states, in the DFT code (48 atoms): 104 s on 16 vCPUs (Intel Xeon).", "PBEsol states of a free atom in the DFT code (1 atoms): 9 s on 8 vCPUs (AMD EPYC).", "PBEsol points that settle a minimum, and its search for lower states, in the DFT code, 2 runs (49 atoms): 23 s each on one H100.", "PBEsol points that settle a saddle, and its search for lower states, in the DFT code (49 atoms): 42 s on one H100.", "HSE06+D3(BJ) single point of a clean slab, with the search for lower states, in the DFT code (48 atoms): 36 s on one H100.", "HSE06+D3(BJ) states of a free atom in the DFT code (1 atoms): 36 s on 8 vCPUs (AMD EPYC).", "HSE06+D3(BJ) single point of a clean slab, for its band edges, in the DFT code (48 atoms): 9 s on one H100.", "HSE06+D3(BJ) single points, with the search for lower states, in the DFT code (49 atoms): 107 s on one H100."]}